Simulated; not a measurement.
{"formula": "K4ZnAs2", "space_group": "R-3m", "property": "Seebeck coefficient against doping and temperature", "of": {"carriers": "holes"}, "method": {"name": "Boltzmann equation at a constant relaxation time, on HSE06's bands with spin–orbit coupling, as our own script fitted them to its levels and r²SCAN's", "program": "The DFT code and BoltzTraP2 26.3.1", "known_error": "In our only tests with gaps over 1 eV in r²SCAN, on three oxides and TiCoSb, whose gaps reach 2.2 eV, it fell short of all 14 measured coefficients, typically by a third. Our checks add no k-points between the lines that a note describes, so a value can occasionally be off by several times what they show, above all where many bands cross near an edge, as in a supercell."}, "notes": ["Each mass is that of one parabolic band with as many holes and the same conductivity or Seebeck coefficient.", "The values without an axis are for grains of all orientations side by side.", "While one sign of carrier conducts, the coefficient depends on how the relaxation time changes with energy, and not on its length. The second set of values has scattering in proportion to the density of states, which in doped crystals missed measurements by more, nearly always falling short, and sometimes had the wrong sign.", "Doping only moves the Fermi level in the static crystal's bands, which is crude at 10²¹ per cm³. Phonon drag and polarons are left out, and whether the crystal can be so doped or so heated isn't calculated.", "The remaining notes are on the crystal's structure and ground state.", "The gap in r²SCAN+rVV10 is typically 20 to 30% too narrow, by our tests."], "caution": "Some of these results are doubtful; see the notes after them.", "values": {"net_doping_per_cm3": [1e+18, 1e+19, 1e+20, 1e+21], "seebeck_coefficient_microvolt_per_K": {"300 K": [764, 566, 368, 171], "600 K": [801, 602, 404, 202], "900 K": [786, 616, 418, 215]}, "seebeck_coefficient_with_scattering_by_density_of_states_microvolt_per_K": {"300 K": [731, 533, 341, 189], "600 K": [836, 638, 440, 246], "900 K": [-170, 635, 459, 258]}, "seebeck_coefficient_by_axis_microvolt_per_K": {"a": {"300 K": [770, 571, 373, 176], "600 K": [805, 606, 407, 205], "900 K": [797, 618, 420, 217]}, "c": {"300 K": [716, 518, 319, 114], "600 K": [750, 552, 353, 147], "900 K": [619, 583, 387, 188]}}, "conductivity_over_relaxation_time_1e18_per_ohm_m_s": {"300 K": [0.0064, 0.064, 0.63, 5.7], "600 K": [0.0048, 0.048, 0.48, 4.5], "900 K": [0.0041, 0.041, 0.4, 3.9]}, "conductivity_over_relaxation_time_by_axis_1e18_per_ohm_m_s": {"a": {"300 K": [0.0085, 0.085, 0.84, 7.8], "600 K": [0.0067, 0.067, 0.66, 6.3], "900 K": [0.0058, 0.058, 0.57, 5.5]}, "c": {"300 K": [0.002, 0.02, 0.2, 1.5], "600 K": [0.001, 0.01, 0.099, 0.82], "900 K": [0.00076, 0.007, 0.069, 0.6]}}, "undoped_seebeck_coefficient_microvolt_per_K": {"900 K": -705}, "undoped_seebeck_coefficient_with_scattering_by_density_of_states_microvolt_per_K": {"900 K": -727}, "undoped_seebeck_coefficient_by_axis_microvolt_per_K": {"a": {"900 K": -670}, "c": {"900 K": -770}}, "undoped_conductivity_over_relaxation_time_1e18_per_ohm_m_s": {"900 K": 0.0026}, "undoped_conductivity_over_relaxation_time_by_axis_1e18_per_ohm_m_s": {"a": {"900 K": 0.0025}, "c": {"900 K": 0.0027}}, "undoped_carriers_of_each_sign_per_cm3": {"900 K": 2.5e+16}, "fermi_level_below_the_valence_band_top_eV": {"300 K": [-0.17, -0.11, -0.05, 0.02], "600 K": [-0.39, -0.27, -0.15, -0.02], "900 K": [-0.61, -0.43, -0.25, -0.06]}, "conductivity_mass_in_electron_masses": {"300 K": [4.4, 4.4, 4.5, 4.9], "600 K": [5.9, 5.9, 5.9, 6.3], "900 K": [6.9, 6.9, 7.0, 7.3]}, "seebeck_mass_in_electron_masses": {"300 K": [8.1, 8.1, 8.1, 7.4], "600 K": [5.4, 5.4, 5.4, 4.9], "900 K": [4.0, 4.0, 4.0, 3.6]}, "highest_power_factor_over_relaxation_time_1e10_W_per_m_K2_s": {"300 K": 17, "600 K": 18, "900 K": 18}, "doping_at_that_power_factor_per_cm3": {"300 K": 8e+20, "600 K": 1e+21, "900 K": 1e+21}, "seebeck_coefficient_at_that_power_factor_microvolt_per_K": {"300 K": 187, "600 K": 202, "900 K": 215}, "gap_of_these_bands_eV": 1.41}, "structure": {"cell": {"a": 5.69, "c": 26.706}, "sites": [["K", "6c", 0, 0, 0.2085], ["K", "6c", 0, 0, 0.3829], ["Zn", "3a", 0, 0, 0], ["As", "6c", 0, 0, 0.0854]], "relaxed_in": "r²SCAN+rVV10", "starting_structure": "a measured one from the Crystallography Open Database"}, "ground_state": {"method": "r²SCAN+rVV10", "program": "dft", "energy_above_hull_meV_per_atom": 0, "magnetic_order": "none"}, "notes_on_the_results": {"notes": ["The bands are r²SCAN's, corrected by a fit to HSE06's own levels at 39 k-points. Near the edges the fit misses a point that is left out of it by about 1 meV, on average.", "The bands have a gap of 1.41 eV, against a gap of 1.17 eV in r²SCAN with spin–orbit coupling.", "Within 0.3 eV of their top, the valence bands have maxima at Γ (one valley), at the zone-boundary point k = (0, 0.5, 1) (3 valleys, 0.02 eV lower) and at Γ (one valley, 0.16 eV lower). Here k is in the reciprocal axes of the conventional cell. Valleys with a barrier of under 15 meV between them count as one. Where two bands cross, the interpolation can make the crossing look like a valley.", "The sums count the calculated bands' states within 1.2 eV of the band edges, with BoltzTraP2's limit on the Fermi function's argument (fd._FD_XMAX) set to 60. For the second set, our script finds the mean squared velocity at each energy in bins of 0.005 meV, on up to eight randomly shifted k-meshes.", "BoltzTraP2 interpolated the bands from 271 k-points that symmetry leaves distinct, and misses further points near the edges by about 1 meV. The crystal's lattice planes lie up to 8.9 Å apart, so each k-point near a band edge was put on a line of 16 across the zone, at right angles to those planes. As a check, the sums were repeated with lines of half as many, and with a Fourier series that is smoother from one line to the next, each time with other random shifts. That changes the given tables of Seebeck coefficients and conductivities by 1% or less, with a coefficient's size taken as at least 86 μV/K and at most 500.", "The undoped crystal's own electrons and holes change the coefficient by 10 μV/K or more up to 10¹⁸ per cm³ at 900 K, and the second set's often at heavier doping and lower temperature too. Those values hang on the gap, and on giving electrons and holes the same relaxation time.", "The undoped values hang on the gap, and the coefficient above all on the assumption that electrons and holes have the same relaxation time. At 900 K they hold only for a perfect crystal, since a real one's defects can outnumber so few carriers. At 300 and 600 K so few carriers cross the gap that they aren't given.", "The highest power factor is sought among the dopings of 10¹⁷ to 10²¹ per cm³ that give the coefficient the carriers' own sign, and leave the Fermi level within 0.5 eV of the gap. At 600 and 900 K it is still rising at one of those limits."]}, "run_times": {"this_property": ["r²SCAN single point, 2 runs (7 atoms): 5 s (32 k-points) and 8 s (196 k-points) on 4 vCPUs (AMD EPYC).", "r²SCAN single point with band energies, 3 runs (7 atoms, 32 k-points): from 6 s (bands at 12 k-points) to 10 s (bands at 47 k-points) on 4 vCPUs (AMD EPYC), summing to 23 s.", "r²SCAN+SOC single point with band energies, 3 runs (7 atoms, 32 k-points): from 8 s (bands at 22 k-points) to 20 s (bands at 77 k-points) on 16 vCPUs, summing to 41 s.", "r²SCAN+SOC single point with band energies, 2 runs (7 atoms, 32 k-points): 13 s (bands at 4 k-points) and 14 s (bands at 5 k-points) on 4 vCPUs (AMD EPYC).", "Gaussian-process model of a hybrid's correction to the bands, 3 runs: 1 to 2 s each on 4 vCPUs (AMD EPYC), summing to 4 s.", "HSE06+SOC single point with band energies, 2 runs (7 atoms, 25 k-points, light settings): 75 s (bands at 15 k-points) and 2.9 min (bands at 19 k-points) on 16 vCPUs (AMD EPYC).", "r²SCAN+SOC single point with band energies (7 atoms, 32 k-points, bands at 178 k-points): 25 s on 16 vCPUs (Intel Xeon).", "BoltzTraP2, band interpolation and Boltzmann transport, 3 runs (7 atoms, 6 bands): from 7 s (271 irreducible k-points) to 9 s (179 irreducible k-points) on 4 vCPUs (AMD EPYC), summing to 23 s.", "BoltzTraP2, band interpolation and search for valleys (7 atoms, 6 bands, 99 irreducible k-points): 2 s on 4 vCPUs (AMD EPYC).", "Together these used 90 vCPU-minutes."]}}